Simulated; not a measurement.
{"formula": "Sr(ClO4)2·9H2O", "space_group": "Cmcm", "property": "effective masses", "method": {"name": "r²SCAN+rVV10 without spin–orbit coupling or phonons, as the bare bands' conductivity masses, averaged over each edge's carriers at 300 K", "program": "The DFT code and BoltzTraP2 26.3.1"}, "notes": ["A carrier's mass is the harmonic mean over directions.", "The distance to the next band is the least at one k-point, among the states within 0.1 eV of the edge.", "A density-of-states mass gives the effective density of states at 300 K, and can lie under the conductivity mass where a band isn't parabolic.", "Coordinates of k are in the reciprocal axes of the conventional cell.", "The remaining notes are on the crystal's structure and ground state.", "In a crystal of molecules, the gap in r²SCAN+rVV10 was typically 35 to 45% narrower than by G₀W₀ in our tests."], "caution": "Some of these results are doubtful; see the notes after them.", "structure": {"cell": {"a": 18.541, "b": 6.758, "c": 10.845}, "sites": [["Sr", "4c", 0, 0.0588, 0.25], ["H", "8f", 0, 0.46, 0.6806], ["H", "16h", 0.0414, 0.2334, 0.5363], ["H", "16h", 0.1106, 0.3371, 0.1227], ["H", "16h", 0.1389, 0.1409, 0.0672], ["H", "16h", 0.2417, 0.0405, 0.5658], ["Cl", "8g", 0.1723, 0.6912, 0.25], ["O", "4c", 0, 0.447, 0.25], ["O", "8e", 0.2095, 0, 0], ["O", "8f", 0, 0.2325, 0.5931], ["O", "8g", 0.1268, 0.8644, 0.25], ["O", "8g", 0.247, 0.7518, 0.25], ["O", "16h", 0.0947, 0.2072, 0.0951], ["O", "16h", 0.1577, 0.4252, 0.6401]], "relaxed_in": "r²SCAN+rVV10", "starting_structure": "a calculated one from the Materials Project"}, "values": {"electron_mass_mₑ": 0.55, "electron_masses_by_direction_mₑ": {"along c": 0.52, "along b": 0.54, "along a": 0.58}, "electron_density_of_states_mass_mₑ": 0.54, "effective_density_of_conduction_states_at_300_K_per_cm3": 1e+19, "conduction_bottom_at": "Γ", "distance_to_the_next_conduction_band_eV": 1.36, "hole_mass_mₑ": 19, "hole_masses_by_direction_mₑ": {"along a": 13, "along b": 24, "along c": 24}, "hole_density_of_states_mass_mₑ": 16, "effective_density_of_valence_states_at_300_K_per_cm3": 1.5e+21, "valence_top_at": "near k = (0, 0.27, 0)", "distance_to_the_next_valence_band_eV": 0.0}, "ground_state": {"method": "r²SCAN+rVV10", "program": "dft", "energy_above_hull_meV_per_atom": 16, "magnetic_order": "none"}, "notes_on_the_results": {"on_the_method": {"known_error": "We have no test on crystals of molecules or on bands as narrow as its holes', whose masses depend strongly on the functional, and whose real carriers often hop as small polarons."}}, "run_times": {"this_property": ["r²SCAN+rVV10 single point with band energies, 6 runs (76 atoms, 24 k-points): from 6 s (bands at 1 k-point) to 3.1 min (bands at 320 k-points) on 16 vCPUs, summing to 8.0 min.", "BoltzTraP2, band interpolation and Boltzmann transport (76 atoms, 15 bands, 204 irreducible k-points): 6 s on 4 vCPUs (AMD EPYC).", "Together these used 2.1 vCPU-hours."]}}